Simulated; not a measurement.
{"formula": "Pd2CuZn", "space_group": "P4/mmm", "property": "electric field gradients and quadrupole couplings", "method": {"name": "r²SCAN", "program": "our DFT code", "known_error": "In our tests on 74 crystals, 83 quadrupole couplings of various elements lay typically 10% from the measured ones, and within 25% four times in five, though small ones can be far off."}, "notes": ["The gradients are for atoms at rest. Vzz is the tensor's principal value of largest size. A coupling is the size of eQVzz/h, for the isotope's tabulated quadrupole moment Q (Stone, IAEA, INDC(NDS)-0833, 2021).", "The gradient at Pd is what is left of large parts that cancel. In our repeats of gradients over 0.3 × 10²¹ V/m² that passed our other checks, our DFT code's and VASP's sizes differed by over a quarter at 3 of 36 sites of Pd and 12 of 55 of Pt."], "caution": "Some of these results are doubtful; see the notes after them.", "structure": {"cell": {"a": 3.006, "c": 5.982}, "sites": [["Pd", "2g", 0, 0, 0.2498], ["Cu", "1c", 0.5, 0.5, 0], ["Zn", "1d", 0.5, 0.5, 0.5]], "relaxed_in": "r²SCAN", "starting_structure": "a calculated one from the Open Quantum Materials Database"}, "values": {"sites": {"Pd": {"Vzz_1e21_V_per_m2": -0.06, "asymmetry": 0.0, "isotope": "105Pd", "quadrupole_coupling_size_MHz": 0.982, "highest_NQR_line_MHz": 0.295}, "Cu": {"Vzz_1e21_V_per_m2": 0.67, "asymmetry": 0.0, "Vzz_axis": "along c", "isotope": "63Cu", "quadrupole_coupling_size_MHz": 3.54, "highest_NQR_line_MHz": 1.77}, "Zn": {"Vzz_1e21_V_per_m2": -0.48, "asymmetry": 0.0, "isotope": "67Zn", "quadrupole_coupling_size_MHz": 1.42, "highest_NQR_line_MHz": 0.426}}}, "ground_state": {"method": "r²SCAN", "program": "our DFT code", "energy_above_hull_meV_per_atom": 15, "magnetic_order": "none"}, "notes_on_the_results": {"notes": ["By Löwdin's projections, Cu's d orbitals hold 9.80 electrons, and dxy + dx²−y² − (dxz + dyz)/2 − dz² is +0.01, with z along the axis of Vzz. These counts move charge from anions to cations, so they compare only between sites with like neighbours, and to about 0.03 electron. A positive imbalance makes Vzz more positive, but uneven p orbitals, which aren't counted, often outweigh it.", "At Pd and Zn, a coarser mesh of k-points may change the gradient by up to a quarter, or by 0.04 × 10²¹ V/m² where it is small.", "The remaining notes are on the crystal's structure and ground state.", "The crystal lies 15 meV per atom above another structure of this formula, one from the Materials Project in space group Fm-3m."]}, "run_times": {"this_property": ["Our DFT code, r²SCAN single point with electric field gradients (4 atoms, 17,576 k-points): 19 s on 16 vCPUs (AMD EPYC).", "Our DFT code, r²SCAN single point with electric field gradients (4 atoms, 7,056 k-points): 37 s on 4 vCPUs (Intel Xeon).", "Our DFT code, r²SCAN single point (4 atoms, 3,872 k-points): 39 s on 4 vCPUs (Intel Xeon).", "Together these used 10 vCPU-minutes."]}}